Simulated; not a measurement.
{"what": "The passage of one Br atom through monolayer h-BN with a 21.8° tilt boundary of pentagons and heptagons, with B–B bonds.", "series": ["Non-metal atoms through monolayer h-BN with a 21.8° tilt boundary of pentagons and heptagons, with B–B bonds (the atom changes)", "Br atoms through openings in monolayer h-BN (the opening changes)"], "method": "Plane-wave PAW DFT in VASP 6.6.1, with Gaussian smearing of 0.01 eV, and a correction of the energy for the cell's dipole. Structures, and every value that names no other method, are from r²SCAN+rVV10 on Γ alone, at its own lattice constant. Structures, paths and vibrations are on quicker settings (450 eV, coarser grids and softer datasets), and the values under energies are single points at 500 eV. At each minimum and top the next lower total moment was tried too. So was the next higher, if the free guest and the empty sheet have that much, if moments were opposed, or if the gap for turning a spin was under 1.2 eV. Where a low-lying state had two or more unpaired electrons on separate atoms, one start with those opposed was tried as well. The values of HSE06+D3(BJ), rev-vdW-DF2, RPBE+D3(0) are single points at those structures, from r²SCAN+rVV10's lowest spin state and any of another total within 0.4 eV, and not their own minima or saddles. D3 is added by the library dftd3, with no three-body term. The periodic cell is neutral, with one guest, and the sheet free-standing, with no substrate or field. Spin is collinear, with no spin–orbit coupling. Energies are static, with no zero-point or thermal terms, except where they say so.", "search": "The learned potential PET-MAD-S 1.6 proposed the structures: it dropped the atom on up to ten spots of each face (or of one, where they're alike) and put it at 16 random places in the sheet, all within 2.3 Å of the defect's middle, and relaxed 14 ways through, of which 3 had their minima relaxed in DFT. The minima and tops given here were then relaxed in r²SCAN+rVV10, with every atom free and the cell fixed, by our own optimiser. A hop's images were roughly relaxed across it, each with a spring to its proposed place, and its saddle was then converged with no spring. A saddle's order was tested only in the guest's own vibrations. The atom was also dropped into the widest channel in r²SCAN+rVV10 itself, and straight over the potential's best landing if that lay within the sheet and no other drop had reached it. The path is the lowest over all those hops, which may be joined through copies by symmetry. Hops that looked far lower than the highest weren't climbed. No path was tried on which the atom stays behind in place of one of the sheet's, or carries one away, so a lower route may exist.", "lab_check": "This kind missed its only measured barrier: r²SCAN+rVV10 gives 4.2 eV for H through flat graphene, four times the 1.0 eV that one lab infers for it (Sun et al., arXiv:1912.09220), perhaps of another process. H's binding to graphene is within 3% of a value inferred from its lifetime on graphite, and Si's bond in graphene's vacancy within 4% of its imaged length. Six of seven observed sites or moments are right. The exception is H on h-BN, which is seen on B in a thin film, and here rests unbonded. Nothing is checked for the chalcogenides, or for a barrier at a defect.", "known_errors": "The search can miss a lower path or minimum. Two random cases that were searched again, harder and from another seed, gave the same within 1 meV, which is too few to say how often. The cell's size is still untested for atoms. The other functionals are at the main one's lattice constant, so part of their spread is strain. In graphene and h-BN, RPBE gains about 0.8 eV for each Å by which the sheet's bonds lengthen in all, which can be most of a low barrier, and rev-vdW-DF2 a third of that. ", "definitions": "A minimum counts if the guest has pulled none of the sheet's atoms from its place and lies within 3.1 Å of the defect's axis, or else only where no other was found. A landing is the lowest such one that an atom dropped from that side relaxed into, which can lie within the sheet, or any lower one on the paths at over 0.5 Å from the middle on that side, if the way from there has the same top. A barrier is the path's top over that landing, so it leaves out the energy to get away again afterwards. The binding energy is the free atom's and the empty sheet's, less that of the deepest minimum that counts, which needn't lie on the path. A height is over the sheet's middle plane, as that lies about the atom. ", "doubts": ["Some of these results are doubtful; see the notes after them."], "empty_sheet": {"cell": "B48N48", "lattice_constant_A": 2.498, "faces_are_alike": false, "widest_straight_channel_radius_to_the_nuclei_A": 1.59, "buckling_A": 2.22, "cell_moment_muB": 0, "gap_between_the_cells_levels_at_Γ_eV": {"r²SCAN+rVV10": 3.36, "HSE06+D3(BJ)": 4.17}, "about": "The cell holds two opposed boundaries, 9.7 Å apart. Its sides were relaxed beforehand in another program (our DFT code), and scaled to this lattice constant. The second boundary has the other element's like bonds, and the gap can be its."}, "free_atom_moment_muB": {"r²SCAN+rVV10": 1.0, "HSE06+D3(BJ)": 1.0, "rev-vdW-DF2": 1.0, "RPBE+D3(0)": 1.0}, "outcome": "In r²SCAN+rVV10 the top lies 6.3 eV over the free atom, so a landed atom leaves the sheet more easily than it passes, unless leaving has as high a barrier, which wasn't calculated.", "energies": {"barrier_from_above_eV": {"r²SCAN+rVV10": 7.64, "HSE06+D3(BJ)": 7.77, "rev-vdW-DF2": 7.44, "RPBE+D3(0)": 7.35}, "barrier_from_below_eV": {"r²SCAN+rVV10": 7.1, "HSE06+D3(BJ)": 7.29, "rev-vdW-DF2": 6.86, "RPBE+D3(0)": 6.72}, "binding_energy_eV": {"r²SCAN+rVV10": 1.33, "HSE06+D3(BJ)": 1.2, "rev-vdW-DF2": 1.32, "RPBE+D3(0)": 1.22}, "top_over_the_free_atom_eV": {"r²SCAN+rVV10": 6.31, "HSE06+D3(BJ)": 6.57, "rev-vdW-DF2": 6.12, "RPBE+D3(0)": 6.13}, "deepest_minimum_over_half_a_molecule_of_Br₂_eV": {"r²SCAN+rVV10": -0.18, "HSE06+D3(BJ)": -0.05, "rev-vdW-DF2": -0.08, "RPBE+D3(0)": -0.1}, "top_over_half_a_molecule_of_Br₂_eV": {"r²SCAN+rVV10": 7.46, "HSE06+D3(BJ)": 7.72, "rev-vdW-DF2": 7.36, "RPBE+D3(0)": 7.25}, "deepest_minimum_over_an_adatom_on_the_perfect_sheet_eV": {"r²SCAN+rVV10": -0.81, "HSE06+D3(BJ)": -0.77, "rev-vdW-DF2": -0.73, "RPBE+D3(0)": -0.74}, "top_over_an_adatom_on_the_perfect_sheet_eV": {"r²SCAN+rVV10": 6.83, "HSE06+D3(BJ)": 7.0, "rev-vdW-DF2": 6.71, "RPBE+D3(0)": 6.61}}, "agreement": {"barrier_from_above": "The 4 functionals span 0.42 eV (5% of r²SCAN+rVV10's value), and agree on the sign.", "binding_energy": "The 4 functionals span 0.13 eV (10% of r²SCAN+rVV10's value), and agree on the sign.", "top_over_the_free_atom": "The 4 functionals span 0.45 eV (7% of r²SCAN+rVV10's value), and agree on the sign."}, "the_guest's_vibrations_per_cm": {"about": "Harmonic, and negative where imaginary. The sheet is held still, so the top's lowest, which is taken as the one along the path, can be real. Those under about 100, or 200 for H, are within the noise.", "at_the_landing_from_above": [76, 87, 139], "at_the_top": [10, 176, 291]}, "what_zero_point_energy_would_add_to_the_barrier_eV": 0.01, "rates": {"about": "Passages a second of an atom at the upper landing, by harmonic transition-state theory with no tunnelling: the prefactor times exp(−barrier/kT). The prefactor has only the guest's own vibrations and zero-point energy, with the sheet held still and soft or imaginary modes taken as at least 50 cm⁻¹, so it's rough, by a factor of ten or more. It leaves out getting away on the far side, and the atom's leaving, pairing or etching the sheet by easier ways.", "at_25_C": {"log10_of_the_prefactor_per_s": 11.7, "log10_of_the_rate_per_s": {"r²SCAN+rVV10": -117.4, "HSE06+D3(BJ)": -119.6, "rev-vdW-DF2": -114.1, "RPBE+D3(0)": -112.5}, "spread_in_decades": 7.1}, "at_400_C": {"log10_of_the_prefactor_per_s": 11.7, "log10_of_the_rate_per_s": {"r²SCAN+rVV10": -45.5, "HSE06+D3(BJ)": -46.5, "rev-vdW-DF2": -44.0, "RPBE+D3(0)": -43.3}, "spread_in_decades": 3.1}}, "landing_from_above": {"height_A": 2.38, "nearest_neighbours_A": {"B": [2.3, 2.32]}, "moment_in_the_guest's_paw_sphere_muB": 0.2, "guest_bader_charge_e": -0.39, "largest_move_of_a_sheet_atom_A": 0.2, "cell_moment_muB": {"r²SCAN+rVV10": 1.0, "HSE06+D3(BJ)": 1.0, "rev-vdW-DF2": 1.0, "RPBE+D3(0)": 1.0}, "gap_between_the_cells_levels_at_Γ_eV": {"r²SCAN+rVV10": 1.43, "HSE06+D3(BJ)": 2.15}}, "landing_from_below": {"height_A": -2.41, "nearest_neighbours_A": {"B": [2.11]}, "moment_in_the_guest's_paw_sphere_muB": 0.15, "guest_bader_charge_e": -0.48, "largest_move_of_a_sheet_atom_A": 1.2, "cell_moment_muB": {"r²SCAN+rVV10": 1.0, "HSE06+D3(BJ)": 1.0, "rev-vdW-DF2": 1.0, "RPBE+D3(0)": 1.0}, "gap_between_the_cells_levels_at_Γ_eV": {"r²SCAN+rVV10": 1.08, "HSE06+D3(BJ)": 1.79}}, "top_of_the_path": {"height_A": -0.23, "nearest_neighbours_A": {"B": [1.91, 2.17]}, "moment_in_the_guest's_paw_sphere_muB": 0.04, "guest_bader_charge_e": -0.59, "largest_move_of_a_sheet_atom_A": 3.39, "sheet_bonds_opened": ["B–B from 1.66 to 3.82 Å", "B–N from 1.46 to 4.20 Å"], "cell_moment_muB": {"r²SCAN+rVV10": 1.0, "HSE06+D3(BJ)": 1.0, "rev-vdW-DF2": 1.0, "RPBE+D3(0)": 1.0}, "gap_between_the_cells_levels_at_Γ_eV": {"r²SCAN+rVV10": 1.28, "HSE06+D3(BJ)": 1.8}, "energy_of_deforming_the_sheet_alone_eV": 9.84}, "path": {"about": "From above to below, in r²SCAN+rVV10 on the quicker settings. Energies count from the landing from above, and the images' include the smearing's entropy. Images are only roughly relaxed, on springs, and can lie a few per cent over a saddle. Of two humps in a hop that mirror each other only one was climbed.", "steps": [{"minimum_eV": 0.0, "height_A": 2.38, "nearest_neighbours_A": {"B": [2.3, 2.32]}}, {"hop": "climbed", "top_eV": 7.64, "images_height_A": [2.38, 2.35, 2.39, 2.43, 2.44, 2.35, 2.25, 2.26, 2.35, 2.14, 1.88, 1.58, 1.24, 0.76, 0.34, 0.1, -0.28, -0.23, -0.95, -1.36, -1.73, -2.04, -2.26, -2.19, -2.37, -2.41, -2.38, -2.53, -2.58, -2.61, -2.71, -2.82, -2.91, -2.9, -2.85, -2.8, -2.83], "images_eV": [0.0, 0.05, 0.18, 0.38, 0.67, 1.16, 2.1, 3.16, 3.42, 4.19, 5.12, 5.85, 6.4, 6.9, 7.24, 7.66, 7.69, 7.64, 7.46, 7.14, 6.77, 6.4, 6.06, 5.04, 4.04, 3.01, 2.36, 1.45, 1.08, 0.87, 0.86, 0.86, 0.88, 0.86, 0.83, 0.79, 0.77], "images_cell_moment_muB": [1.0, 1.0, 1.0, 1.0, 1.0, 1.0, 1.0, 1.0, 1.0, 1.0, 1.0, 1.0, 1.0, 1.0, 1.0, 1.0, 1.0, 1.0, 1.0, 1.0, 1.0, 1.0, 1.0, 1.0, 1.0, 1.0, 1.0, 1.0, 1.0, 1.0, 1.0, 1.0, 1.0, 1.0, 1.0, 1.0, 1.0]}, {"minimum_eV": 0.77, "height_A": -2.83, "nearest_neighbours_A": {"N": [2.72], "B": [3.07]}}, {"hop": "not climbed, as it looked far lower than the highest"}, {"minimum_eV": 0.56, "height_A": -2.41, "nearest_neighbours_A": {"B": [2.11]}}], "crosses_this_far_from_the_axis_A": 1.1, "higher_paths_tops_eV": [7.67, 7.7]}, "structures": {"about": "Cartesian positions in Å, from r²SCAN+rVV10, of the guest and then of 30 of the sheet's atoms about its way.", "cell": [[13.246, 0.0, 0.0], [0.0, 19.322, 0.0], [0.0, 0.0, 14.0]], "empty": ["N 2.84 1.18 1.13", "B 0.93 -3.14 0.42", "B 1.44 0.83 1.06", "B 1.44 -0.83 1.06", "N 0.45 -1.79 0.73", "B 3.67 0.00 1.07", "N 2.84 -1.18 1.12", "N 2.35 -3.44 0.37", "B 3.33 -2.42 0.67", "N 4.75 -2.55 0.50", "B -0.96 -1.41 0.69", "N -3.78 -1.18 1.12", "B -3.30 -2.42 0.67", "N -1.87 -2.55 0.50", "B -2.95 0.00 1.06", "N -1.51 0.00 0.83", "N -3.78 1.18 1.13", "B -3.30 2.42 0.67", "N 5.11 0.00 0.83", "N 0.00 -4.19 0.12", "B -1.41 -3.88 0.18", "B 2.83 -4.74 0.00", "N -1.87 2.55 0.50", "B -1.41 3.88 0.18", "N 0.45 1.79 0.73", "B -0.96 1.41 0.69", "B 0.93 3.14 0.42", "N 0.00 4.19 0.12", "N 2.35 3.44 0.37", "B 3.33 2.42 0.67"], "landing_from_above": ["Br 0.91 0.01 3.30", "N 2.86 1.18 1.18", "B 0.93 -3.11 0.36", "B 1.45 0.90 1.25", "B 1.45 -0.90 1.24", "N 0.45 -1.77 0.72", "B 3.69 0.00 1.10", "N 2.86 -1.18 1.18", "N 2.35 -3.41 0.32", "B 3.33 -2.40 0.64", "N 4.75 -2.53 0.46", "B -0.97 -1.40 0.68", "N -3.78 -1.18 1.14", "B -3.30 -2.41 0.66", "N -1.87 -2.53 0.47", "B -2.96 0.00 1.08", "N -1.52 0.00 0.83", "N -3.78 1.18 1.14", "B -3.30 2.41 0.66", "N 5.12 0.00 0.83", "N 0.00 -4.16 0.05", "B -1.41 -3.86 0.14", "B 2.83 -4.72 -0.04", "N -1.87 2.53 0.47", "B -1.41 3.87 0.14", "N 0.45 1.77 0.72", "B -0.97 1.40 0.68", "B 0.93 3.11 0.36", "N 0.00 4.16 0.05", "N 2.35 3.41 0.32", "B 3.33 2.40 0.64"], "landing_from_below": ["Br 1.09 0.29 -1.94", "N 2.84 1.11 0.91", "B 0.93 -3.10 0.10", "B 1.47 0.88 0.68", "B 1.45 -0.75 -0.14", "N 0.43 -1.72 0.20", "B 3.68 0.01 0.51", "N 2.86 -1.05 0.03", "N 2.35 -3.41 0.03", "B 3.34 -2.36 0.11", "N 4.76 -2.54 0.28", "B -0.97 -1.39 0.44", "N -3.78 -1.19 1.03", "B -3.29 -2.43 0.59", "N -1.87 -2.55 0.39", "B -2.95 -0.02 1.00", "N -1.52 0.00 0.72", "N -3.78 1.15 1.14", "B -3.30 2.42 0.77", "N 5.13 0.00 0.61", "N 0.00 -4.20 0.01", "B -1.41 -3.89 0.10", "B 2.83 -4.75 -0.14", "N -1.88 2.56 0.62", "B -1.41 3.91 0.40", "N 0.42 1.80 0.83", "B -0.98 1.41 0.71", "B 0.92 3.18 0.67", "N -0.01 4.23 0.41", "N 2.35 3.47 0.68", "B 3.33 2.43 0.79"], "top_of_the_path": ["Br 0.43 -0.84 -0.43", "N 2.74 0.91 0.20", "B 1.23 -3.27 -1.17", "B 1.39 0.69 0.78", "B 2.33 -1.68 -2.06", "N 1.43 -2.56 -2.42", "B 3.70 -0.03 -0.30", "N 3.25 -1.15 -1.18", "N 2.48 -3.40 -0.35", "B 3.50 -2.40 -0.40", "N 4.79 -2.51 0.20", "B -1.23 -1.11 0.48", "N -3.83 -1.17 1.21", "B -3.30 -2.35 0.61", "N -1.86 -2.40 0.27", "B -3.09 0.06 1.35", "N -1.68 0.12 1.08", "N -3.92 1.21 1.50", "B -3.39 2.46 1.09", "N 5.11 -0.01 0.14", "N 0.05 -4.04 -0.65", "B -1.33 -3.71 -0.26", "B 2.87 -4.72 -0.04", "N -1.96 2.62 0.97", "B -1.47 3.94 0.64", "N 0.37 1.76 0.82", "B -1.05 1.49 0.98", "B 0.87 3.10 0.58", "N -0.06 4.21 0.50", "N 2.29 3.36 0.41", "B 3.24 2.26 0.30"]}, "notes_on_the_results": {"doubts": ["1 of the proposed minima didn't relax in DFT, and could be lower."]}, "run_times": ["r²SCAN+rVV10 relaxations of the perfect sheet's unit in VASP, at eight lattice constants (2 atoms): 412 s on 8 vCPUs (AMD EPYC).", "r²SCAN+rVV10 relaxation in VASP, with any trials of other spin states, 12 runs (96 to 97 atoms): 360 to 22,189 s each on 16 vCPUs (AMD EPYC, Intel Xeon).", "a search for resting places and paths, by the learned potential PET-MAD-S 1.6 (97 atoms): 1,385 s on 8 vCPUs (AMD EPYC).", "r²SCAN+rVV10 relaxation of one image across its path, in VASP, 148 runs (97 atoms): 547 to 12,001 s each on 16 vCPUs (AMD EPYC, Intel Xeon).", "r²SCAN+rVV10 search for a saddle in VASP, with the guest's vibrations and any trials of other spin states there, 5 runs (97 atoms): 3,565 to 18,049 s each on 16 vCPUs (Intel Xeon).", "r²SCAN+rVV10 search for a saddle in VASP, which didn't settle (97 atoms): 8,522 s on 16 vCPUs (AMD EPYC).", "single points in VASP, with any trials of other spin states, by r²SCAN+rVV10, rev-vdW-DF2, RPBE+D3(0), 4 runs (96 to 97 atoms): 443 to 1,947 s each on 16 vCPUs (AMD EPYC, Intel Xeon).", "single points in VASP, with any trials of other spin states, by r²SCAN+rVV10, HSE06+D3(BJ), 4 runs (96 to 97 atoms): 779 to 1,862 s each on 32 vCPUs (AMD EPYC, Intel Xeon).", "single points in VASP, with any trials of other spin states, by r²SCAN+rVV10 (96 atoms): 700 s on 16 vCPUs (Intel Xeon).", "the guest's vibrations by finite differences, in r²SCAN+rVV10, in VASP (97 atoms): 1,344 s on 16 vCPUs (Intel Xeon).", "single points in VASP, with any trials of other spin states, by r²SCAN+rVV10, rev-vdW-DF2, RPBE+D3(0), 2 runs (1 to 2 atoms): 216 to 496 s each on 8 vCPUs (AMD EPYC).", "single points in VASP, with any trials of other spin states, by r²SCAN+rVV10, HSE06+D3(BJ), 2 runs (1 to 2 atoms): 200 to 360 s each on 8 vCPUs (AMD EPYC).", "single points in VASP, with any trials of other spin states, by r²SCAN+rVV10 (1 atoms): 458 s on 8 vCPUs (AMD EPYC).", "r²SCAN+rVV10 relaxation in VASP, with any trials of other spin states (2 atoms): 178 s on 8 vCPUs (AMD EPYC)."]}